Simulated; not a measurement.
{"series": "Guests making the same hops into vacancies of amorphous Ru₅₀Ti₅₀, in which only the guest changes", "guest": "Pt", "host": "amorphous Ru₅₀Ti₅₀", "what": "One Pt atom on a site of Ru or Ti, hopping into a vacancy of that site's element beside it. A real glass needn't diffuse by vacancies, which can close up, above all when it's warm.", "method": "Plane-wave PAW DFT in our DFT code, in neutral cells at the host's own lattice, with a Gaussian smearing of 0.1 eV and no vibrational terms. r²SCAN relaxed the atoms to about 0.025 eV/Å, and ran climbing-image elastic bands to 0.06, at the one k-point (¼, ¼, ¼) and without the program's default test that a top has only one unstable direction. Its energies are single points with a search for lower electronic states, on a shifted 2×2×2 mesh, with a smooth cutoff centred on 570 eV, and are extrapolated to no smearing. PBEsol and RPBE have the same structures, scaled to the host's volume in that functional, with no relaxation or search of their own, so a very low barrier can come out negative. They start from r²SCAN's state, or for a foreign guest from V to Ni afresh, with a moment on it.", "search": "The learned potential PET-MAD-S 1.6 tried 24 random vacancies, each with up to three of its nearest like atoms. 20 stayed open at both ends of a hop with a barrier, and each took its easiest such hop. r²SCAN ran 12 of them for the host's own atom, and these are among those that it confirmed. So they aren't a fair sample of all its sites, and probably favour that atom over a guest. A guest starts from that atom's band. The potential also relaxed three bowed paths for it, and r²SCAN ran the lowest that went another way, if that was about as low. Other neighbours' hops, and the vacancy's way back round the guest, weren't tried.", "definitions": "The substitution energy is that of exchanging a host atom for the guest, with both elements as reservoirs. It and the binding count from any lower state to which the host relaxed once its atom was put back (host_settled_by_eV). A vacancy's formation energy is against its own element too. The binding is positive where the guest makes the vacancy cheaper to form. The barrier is the path's top over its start. The activation over the host's own atom is the guest's barrier, less that atom's on the same hop and less the binding. An element's reference is its crystal, relaxed in each functional: face-centred cubic Pt; hexagonal close-packed Ru; hexagonal close-packed Ti. A rate is (kT/h) exp(−barrier/kT), with that prefactor assumed, for a guest that is already at the start. It ignores the hop back, and so is no rate of diffusion. Neighbours lie within 0.45 Å of the sum of the two covalent radii. Charges and volumes are Bader's, and are null where the program warned of unstable basins at or beside the guest, and for Be, whose charges proved erratic. Moments are Hirshfeld's, and in a host that is otherwise no magnet a small one on the cell alone may be an artefact. atoms_near lists those within 3.6 Å of the guest, by their x, y and z from it in Å. band is at the one k-point, and gives each image's distance of the guest from its start in Å, and its energy in eV. Of the other bands, an unfinished one was usually stopped as too high, so its top is no saddle, and one to no well ends under 0.05 eV below its top. band's_warnings are the program's own codes. estimated_change_at_a_relaxed_volume_eV comes from the pressures and the bulk modulus, and isn't included in any value.", "lab_check": "This missed its check. In 14 cases in glasses of metals alone, changes between guests in the main method's mean activation over the host's own atom were set against those in measured activation energies of diffusion (Hahn et al., 1987; Dörner and Mehrer, 1991; Sharma et al., 1994; Faupel et al., 2003). They were off by a mean of 0.28 eV, or 99% of their measured size, and 3 of the 6 over 0.3 eV had the right sign. No barrier, binding, substitution energy or vacancy's energy was checked by itself.", "known_errors": "Sites differ, and one guest's barriers in one host scatter by a median 60% of their mean. A missed path leaves a barrier too high. Twice as many bowed paths from another seed moved 48 barriers by a mean of 0.000 eV (0.0% of their mean size). Going from the one k-point to the mesh moved 1309 barriers of voids and vacancies by a mean of 0.05 eV (5% of their mean size), and a 3×3×3 mesh then moved 16 voids' barriers by a mean of 0.02 eV (1% of their mean size). VASP's r²SCAN, on the same structures, differed from 23 barriers by a mean of 0.005 eV (0.5% of their mean size). The test of a top's order left 13 voids' barriers unchanged, 12 of them in metallic glasses. Three more, in trial cells of nitrides, gave no comparison, as the repeat found a lower start. No larger cell was tried.", "the_host": {"cells": "3 periodic cells with no surface, chosen from four or five for a low energy and no strong Bragg peak, though so small a cell can be partly ordered or demixed. Learned potentials quenched them from the melt (NEP89, under 1 GPa, at about 100 K/ps; PET-MAD-S 1.6 at about 100 and 2000 K/ps). The learned PET-MAD-S 1.6 annealed each briefly and kept whichever of 510 or more local disturbances, swaps of unlike atoms among them, lowered it, and r²SCAN relaxed it to about zero stress. Such a glass can still settle further, and a deposited film can be more porous, less pure or crystalline.", "atoms_in_a_cell": {"Ru": 50, "Ti": 50}, "in_r²SCAN_without_spin": {"density_g_cm3": 8.17, "one_cell's_rough_bulk_modulus_GPa": 200, "states_at_the_Fermi_level_per_eV_and_atom": 0.7, "mean_Bader_charges_e": {"Ru": -1.29, "Ti": 1.29}}}, "over_the_hops": {"on_Ru_sites": {"substitution_energy_eV": {"count": 3, "mean": {"r²SCAN": -0.92, "PBEsol": -0.89, "RPBE": -0.86}, "r²SCAN's_range": [-0.97, -0.89], "methods'_agreement_beyond_0.05_eV": {"on_each_member's_sign": {"agree": 3, "disagree": 0}, "on_each_pair's_order": {"agree": 1, "disagree": 0, "too_close_to_tell": 2}}}, "binding_to_the_vacancy_eV": {"count": 3, "mean": {"r²SCAN": 0.18, "PBEsol": 0.17, "RPBE": 0.16}, "r²SCAN's_range": [0.06, 0.41], "r²SCAN's_standard_error": 0.12, "methods'_agreement_beyond_0.05_eV": {"on_each_member's_sign": {"agree": 2, "disagree": 0, "too_close_to_tell": 1}, "on_each_pair's_order": {"agree": 2, "disagree": 0, "too_close_to_tell": 1}}}, "barrier_eV": {"count": 3, "mean": {"r²SCAN": 0.59, "RPBE": 0.55}, "r²SCAN's_range": [0.23, 1.1], "r²SCAN's_standard_error": 0.26, "methods'_agreement_beyond_0.05_eV": {"on_each_member's_sign": {"agree": 3, "disagree": 0}, "on_each_pair's_order": {"agree": 3, "disagree": 0}}}, "activation_over_the_host's_own_atom_eV": {"count": 3, "mean": {"PBEsol": -0.3, "RPBE": -0.28}, "r²SCAN's_standard_error": 0.16, "methods'_agreement_beyond_0.05_eV": {"on_each_member's_sign": {"agree": 2, "disagree": 0, "too_close_to_tell": 1}, "on_each_pair's_order": {"agree": 3, "disagree": 0}}}}, "on_Ti_sites": {"substitution_energy_eV": {"count": 1, "mean": {"r²SCAN": -0.05, "PBEsol": -0.06, "RPBE": -0.09}, "methods'_agreement_beyond_0.05_eV": {"on_each_member's_sign": {"agree": 1, "disagree": 0}}}, "binding_to_the_vacancy_eV": {"count": 1, "mean": {"r²SCAN": 0.16, "PBEsol": 0.09, "RPBE": 0.09}, "methods'_agreement_beyond_0.05_eV": {"on_each_member's_sign": {"agree": 1, "disagree": 0}}}, "barrier_eV": {"count": 1, "mean": {"r²SCAN": 1.2, "PBEsol": 1.19, "RPBE": 1.05}, "methods'_agreement_beyond_0.05_eV": {"on_each_member's_sign": {"agree": 1, "disagree": 0}}}, "activation_over_the_host's_own_atom_eV": {"count": 1, "mean": {"PBEsol": 0.16, "RPBE": 0.05}, "methods'_agreement_beyond_0.05_eV": {"on_each_member's_sign": {"agree": 0, "disagree": 0, "too_close_to_tell": 1}}}}}, "hops": [{"hop": 1, "cell": 1, "between_sites_of": "Ru", "barrier_eV": {"r²SCAN": 1.1, "PBEsol": 1.13, "RPBE": 1.03}, "end_over_start_eV": {"r²SCAN": 0.65, "PBEsol": 0.71, "RPBE": 0.66}, "substitution_energy_eV": {"r²SCAN": -0.91, "PBEsol": -0.88, "RPBE": -0.86}, "binding_to_the_vacancy_eV": {"r²SCAN": 0.41, "PBEsol": 0.39, "RPBE": 0.35}, "activation_over_the_host's_own_atom_eV": {"r²SCAN": -0.02, "PBEsol": 0.01, "RPBE": 0.01}, "barrier_of_the_host's_own_atom_eV": {"r²SCAN": 0.7, "RPBE": 0.68}, "vacancy's_formation_energy_with_no_guest_eV": {"r²SCAN": 1.43, "PBEsol": 1.34, "RPBE": 1.22}, "log10_of_the_hop's_rate_per_s": {"100 °C": {"r²SCAN": -2.0, "PBEsol": -2.3, "RPBE": -1.0, "spread": 1.3}, "400 °C": {"r²SCAN": 4.9, "PBEsol": 4.7, "RPBE": 5.4, "spread": 0.7}}, "in_r²SCAN": {"with_no_vacancy": {"distance_from_the_site_Å": 0.2, "neighbours": {"Ru": {"count": 4, "shortest_Å": 2.63, "mean_Å": 2.87}, "Ti": {"count": 8, "shortest_Å": 2.53, "mean_Å": 2.8}}, "charge_e": -1.75, "volume_Å³": 23.1, "moment_μB": 0.0}, "at_the_start": {"neighbours": {"Ru": {"count": 2, "shortest_Å": 2.66, "mean_Å": 2.73}, "Ti": {"count": 9, "shortest_Å": 2.6, "mean_Å": 2.86}}, "charge_e": -1.97, "volume_Å³": 26.0, "moment_μB": 0.0}, "at_the_top": {"neighbours": {"Ru": {"count": 5, "shortest_Å": 2.64, "mean_Å": 3.02}, "Ti": {"count": 5, "shortest_Å": 2.48, "mean_Å": 2.75}}, "charge_e": -1.57, "volume_Å³": 25.2, "moment_μB": 0.0, "atoms_near": "Ti -2.07 0.35 1.32; Ti 0.39 2.19 1.28; Ru 1.54 -1.39 -1.63; Ti -2.15 -0.38 -1.53; Ti -0.49 -2.68 -0.56; Ru 2.57 1.18 -0.46; Ru 1.18 -2.35 1.68; Ru 2.36 0.25 2.19; Ru -1.67 -1.95 1.97; Ti 0.12 -0.57 3.22; Ti 3.14 -1.28 0.47; Ti -2.35 2.49 -0.35"}, "moving_most_across_the_top": "the guest", "at_the_end": {"neighbours": {"Ru": {"count": 5, "shortest_Å": 2.65, "mean_Å": 2.79}, "Ti": {"count": 6, "shortest_Å": 2.5, "mean_Å": 2.74}}, "charge_e": -1.54, "volume_Å³": 23.0, "moment_μB": 0.0}, "jump_Å": 1.81, "neighbours_left_behind": 5, "other_atoms_that_moved_over_1_Å": [], "band": [[0.0, 0.0], [0.3, 0.19], [0.7, 0.68], [1.1, 1.09], [1.5, 0.94], [1.7, 0.74], [1.8, 0.67]], "moved_with_spin": false, "rise_in_the_cell's_pressure_from_start_to_top_GPa": 0.35, "estimated_change_at_a_relaxed_volume_eV": {"barrier": 0.01}}}, {"hop": 2, "cell": 1, "between_sites_of": "Ru", "barrier_eV": {"r²SCAN": 0.44, "PBEsol": 0.4, "RPBE": 0.38}, "end_over_start_eV": {"r²SCAN": 0.26, "PBEsol": 0.28, "RPBE": 0.25}, "substitution_energy_eV": {"r²SCAN": -0.89, "PBEsol": -0.86, "RPBE": -0.83}, "binding_to_the_vacancy_eV": {"r²SCAN": 0.06, "PBEsol": 0.04, "RPBE": 0.06}, "activation_over_the_host's_own_atom_eV": {"r²SCAN": -0.36, "PBEsol": -0.33, "RPBE": -0.34}, "barrier_of_the_host's_own_atom_eV": {"r²SCAN": 0.74, "PBEsol": 0.69, "RPBE": 0.67}, "vacancy's_formation_energy_with_no_guest_eV": {"r²SCAN": 1.45, "PBEsol": 1.38, "RPBE": 1.3}, "log10_of_the_hop's_rate_per_s": {"100 °C": {"r²SCAN": 7.0, "PBEsol": 7.4, "RPBE": 7.7, "spread": 0.7}, "400 °C": {"r²SCAN": 9.9, "PBEsol": 10.1, "RPBE": 10.3, "spread": 0.4}}, "in_r²SCAN": {"with_no_vacancy": {"distance_from_the_site_Å": 0.1, "neighbours": {"Ru": {"count": 4, "shortest_Å": 2.65, "mean_Å": 2.86}, "Ti": {"count": 7, "shortest_Å": 2.63, "mean_Å": 2.69}}, "charge_e": -1.7, "volume_Å³": 22.6, "moment_μB": 0.0}, "at_the_start": {"neighbours": {"Ru": {"count": 3, "shortest_Å": 2.75, "mean_Å": 3.01}, "Ti": {"count": 7, "shortest_Å": 2.59, "mean_Å": 2.69}}, "charge_e": -1.93, "volume_Å³": 25.6, "moment_μB": 0.0, "atoms_near": "Ti -1.14 2.20 0.77; Ti -2.22 -0.64 1.22; Ti 2.59 0.43 0.39; Ti 0.84 1.68 -1.91; Ti 0.81 -1.68 1.95; Ti 0.60 -2.43 -1.07; Ru -0.52 -0.53 -2.65; Ti -2.41 0.29 -1.53; Ru -1.96 -2.18 -0.75; Ru 2.21 -0.74 -2.26; Ru 1.94 2.80 0.24; Ti -0.56 0.80 3.35"}, "at_the_top": {"neighbours": {"Ru": {"count": 1, "shortest_Å": 2.93, "mean_Å": 2.93}, "Ti": {"count": 9, "shortest_Å": 2.45, "mean_Å": 2.86}}, "charge_e": -1.93, "volume_Å³": 26.7, "moment_μB": 0.0, "atoms_near": "Ti -1.61 1.84 0.22; Ti 2.51 -0.22 -0.48; Ti 0.58 -2.20 1.35; Ti -2.31 -1.23 0.49; Ti 0.62 1.12 -2.50; Ti -0.82 0.25 2.73; Ru 1.82 2.25 -0.45; Ti 0.28 -2.68 -1.58; Ti 0.75 2.56 1.81; Ti -2.61 -0.23 -2.18; Ru -0.71 -1.04 -3.24"}, "moving_most_across_the_top": "the guest", "at_the_end": {"neighbours": {"Ru": {"count": 3, "shortest_Å": 2.82, "mean_Å": 2.92}, "Ti": {"count": 8, "shortest_Å": 2.51, "mean_Å": 2.79}}, "charge_e": -1.98, "volume_Å³": 26.0, "moment_μB": 0.0}, "jump_Å": 2.3, "neighbours_left_behind": 6, "other_atoms_that_moved_over_1_Å": [], "band": [[0.0, 0.0], [0.3, 0.19], [0.9, 0.44], [1.3, 0.37], [1.6, 0.36], [2.0, 0.39], [2.3, 0.31]], "moved_with_spin": false, "rise_in_the_cell's_pressure_from_start_to_top_GPa": -0.01, "estimated_change_at_a_relaxed_volume_eV": {"barrier": 0.0}}}, {"hop": 3, "cell": 2, "between_sites_of": "Ru", "barrier_eV": {"r²SCAN": 0.23, "PBEsol": 0.17, "RPBE": 0.23}, "end_over_start_eV": {"r²SCAN": -0.25, "PBEsol": -0.25, "RPBE": -0.23}, "substitution_energy_eV": {"r²SCAN": -0.97, "PBEsol": -0.93, "RPBE": -0.89}, "binding_to_the_vacancy_eV": {"r²SCAN": 0.07, "PBEsol": 0.09, "RPBE": 0.08}, "activation_over_the_host's_own_atom_eV": {"PBEsol": -0.58, "RPBE": -0.51}, "vacancy's_formation_energy_with_no_guest_eV": {"PBEsol": 1.84, "RPBE": 1.68}, "log10_of_the_hop's_rate_per_s": {"100 °C": {"r²SCAN": 9.8, "PBEsol": 10.6, "RPBE": 9.8, "spread": 0.8}, "400 °C": {"r²SCAN": 11.4, "PBEsol": 11.9, "RPBE": 11.4, "spread": 0.5}}, "in_r²SCAN": {"with_no_vacancy": {"distance_from_the_site_Å": 0.1, "neighbours": {"Ru": {"count": 8, "shortest_Å": 2.62, "mean_Å": 2.83}, "Ti": {"count": 4, "shortest_Å": 2.52, "mean_Å": 2.68}}, "charge_e": -1.2, "volume_Å³": 19.8, "moment_μB": 0.0}, "at_the_start": {"neighbours": {"Ru": {"count": 7, "shortest_Å": 2.6, "mean_Å": 2.83}, "Ti": {"count": 4, "shortest_Å": 2.56, "mean_Å": 2.63}}, "charge_e": -1.22, "volume_Å³": 20.8, "moment_μB": 0.0, "cell's_moment_μB": 0.8, "atoms_near": "Ti 1.00 0.27 2.35; Ti 1.78 -1.89 -0.22; Ru -2.49 -0.75 0.16; Ti 0.68 2.52 0.15; Ru 0.53 1.45 -2.24; Ti -1.58 -0.07 -2.24; Ru -0.59 -2.74 -0.06; Ru 2.71 0.78 -0.06; Ru -1.53 1.14 2.09; Ru -1.21 -1.48 2.34; Ru 0.58 -1.52 -2.55"}, "at_the_top": {"neighbours": {"Ru": {"count": 6, "shortest_Å": 2.67, "mean_Å": 2.89}, "Ti": {"count": 6, "shortest_Å": 2.5, "mean_Å": 2.82}}, "charge_e": -1.43, "volume_Å³": 22.6, "moment_μB": 0.0, "atoms_near": "Ti 1.52 1.96 -0.30; Ti -0.66 -1.16 -2.29; Ru -1.89 -1.88 0.05; Ru -1.59 -0.02 2.14; Ti 1.56 -0.43 2.17; Ru -0.09 -2.19 1.80; Ru 1.24 0.55 -2.50; Ti 1.98 -2.12 -0.32; Ti -1.68 2.31 0.93; Ru 0.54 2.21 2.10; Ti -3.11 0.11 -0.49; Ru 3.21 -0.01 -0.25; Ti -1.71 1.90 -2.53"}, "moving_most_across_the_top": "the guest", "at_the_end": {"neighbours": {"Ru": {"count": 6, "shortest_Å": 2.77, "mean_Å": 2.89}, "Ti": {"count": 6, "shortest_Å": 2.55, "mean_Å": 2.76}}, "charge_e": -1.46, "volume_Å³": 22.6, "moment_μB": 0.0}, "jump_Å": 2.43, "neighbours_left_behind": 6, "other_atoms_that_moved_over_1_Å": [], "band": [[0.0, 0.0], [0.1, 0.05], [0.2, -0.01], [0.4, 0.03], [0.7, 0.18], [1.2, 0.21], [1.9, 0.0], [2.2, -0.1], [2.4, -0.22], [2.4]], "band's_warnings": ["neb_end_point"], "moved_with_spin": false, "rise_in_the_cell's_pressure_from_start_to_top_GPa": -0.33, "estimated_change_at_a_relaxed_volume_eV": {"barrier": -0.01}}}, {"hop": 4, "cell": 3, "between_sites_of": "Ti", "barrier_eV": {"r²SCAN": 1.2, "PBEsol": 1.19, "RPBE": 1.05}, "end_over_start_eV": {"r²SCAN": 0.24, "PBEsol": 0.21, "RPBE": 0.18}, "substitution_energy_eV": {"r²SCAN": -0.05, "PBEsol": -0.06, "RPBE": -0.09}, "binding_to_the_vacancy_eV": {"r²SCAN": 0.16, "PBEsol": 0.09, "RPBE": 0.09}, "activation_over_the_host's_own_atom_eV": {"r²SCAN": 0.02, "PBEsol": 0.16, "RPBE": 0.05}, "vacancy's_formation_energy_with_no_guest_eV": {"r²SCAN": 2.28, "PBEsol": 2.26, "RPBE": 2.06}, "log10_of_the_hop's_rate_per_s": {"100 °C": {"r²SCAN": -3.4, "PBEsol": -3.2, "RPBE": -1.3, "spread": 2.1}, "400 °C": {"r²SCAN": 4.1, "PBEsol": 4.2, "RPBE": 5.3, "spread": 1.2}}, "in_r²SCAN": {"with_no_vacancy": {"distance_from_the_site_Å": 0.2, "neighbours": {"Ru": {"count": 7, "shortest_Å": 2.62, "mean_Å": 2.76}, "Ti": {"count": 5, "shortest_Å": 2.48, "mean_Å": 2.85}}, "charge_e": -1.2, "volume_Å³": 20.0, "moment_μB": 0.0}, "at_the_start": {"neighbours": {"Ru": {"count": 7, "shortest_Å": 2.6, "mean_Å": 2.76}, "Ti": {"count": 4, "shortest_Å": 2.48, "mean_Å": 2.81}}, "charge_e": -1.17, "volume_Å³": 20.8, "moment_μB": 0.0, "atoms_near": "Ti -1.81 -1.55 -0.70; Ru -0.47 2.37 -0.95; Ru 2.52 -0.69 0.24; Ti 0.70 0.57 2.52; Ru 0.64 -2.65 -0.50; Ru -1.97 -0.56 1.88; Ru 1.80 1.97 0.78; Ru 1.96 1.17 -1.68; Ti -2.59 1.36 0.37; Ru -0.28 -0.06 -2.95; Ti 0.99 -2.18 2.00"}, "at_the_top": {"neighbours": {"Ru": {"count": 7, "shortest_Å": 2.59, "mean_Å": 2.89}, "Ti": {"count": 4, "shortest_Å": 2.53, "mean_Å": 2.79}}, "charge_e": -1.05, "volume_Å³": 21.6, "moment_μB": 0.0, "atoms_near": "Ti 1.55 -0.50 1.94; Ru -2.14 -1.45 0.22; Ru 2.16 1.32 -0.58; Ti -2.51 0.73 -0.98; Ru -0.40 1.37 -2.42; Ti -0.84 -1.79 -2.13; Ti 1.09 -2.72 0.33; Ru -0.85 1.22 2.59; Ru -0.62 -1.58 2.48; Ru 2.57 -1.19 -1.10; Ru 1.34 2.36 1.64; Ru 0.52 3.49 -0.72"}, "moving_most_across_the_top": "the guest", "at_the_end": {"neighbours": {"Ru": {"count": 7, "shortest_Å": 2.62, "mean_Å": 2.69}, "Ti": {"count": 4, "shortest_Å": 2.58, "mean_Å": 2.7}}, "charge_e": -1.17, "volume_Å³": 19.2, "moment_μB": 0.0}, "jump_Å": 2.97, "neighbours_left_behind": 6, "other_atoms_that_moved_over_1_Å": [], "band": [[0.0, 0.0], [0.1, 0.09], [0.6], [1.1, 1.03], [1.6, 1.21], [2.1, 1.07], [2.5, 0.76], [2.8, 0.34], [2.9, 0.21], [3.0, 0.18]], "moved_with_spin": false, "rise_in_the_cell's_pressure_from_start_to_top_GPa": 0.3, "estimated_change_at_a_relaxed_volume_eV": {"barrier": 0.02}}}], "run_times": ["r²SCAN relaxations and elastic bands in our DFT code, for a hop into a vacancy, 4 runs (99 atoms): 27 to 46 s each on one H200.", "searches for lower electronic states, and single points in r²SCAN, PBEsol and RPBE, in our DFT code, 7 runs (99 to 100 atoms): 1,428 to 4,519 s each on 16 vCPUs (AMD EPYC, Intel Xeon).", "a search for paths on the learned potential PET-MAD-S 1.6, 4 runs (99 atoms): 354 to 795 s each on 4 vCPUs (AMD EPYC).", "r²SCAN relaxations and elastic bands in our DFT code, for a hop into a vacancy, 4 runs (99 atoms): 24 to 49 s each on one H100.", "searches for lower electronic states, and single points in r²SCAN, PBEsol and RPBE, in our DFT code, 8 runs (99 to 100 atoms): 45 to 164 s each on one H100.", "r²SCAN relaxations in our DFT code, of a guest on the host's site, 4 runs (100 atoms): 234 to 305 s each on 8 vCPUs (AMD EPYC 9755, Intel Xeon 6975P-C).", "r²SCAN relaxation of an element's crystal in our DFT code, 3 runs (1 to 2 atoms): 10 to 26 s each on 8 vCPUs (AMD EPYC).", "PBEsol relaxation of an element's crystal in our DFT code, 3 runs (1 to 2 atoms): 7 to 22 s each on 8 vCPUs (AMD EPYC, Intel Xeon).", "RPBE relaxation of an element's crystal in our DFT code, 3 runs (1 to 2 atoms): 7 to 23 s each on 8 vCPUs (AMD EPYC)."]}